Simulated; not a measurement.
{"step": "CH2CH2N(CH2)CH2* → CH2CH2NCH2* + CH2*", "face": "Ni₂Al₃(10-11)", "about": "Part of a network of reactions for the thermal atomic layer deposition of Ni2Al3 on itself. The slab was cut from the crystal at rev-vdW-DF2's lattice (a = 4.023, c = 4.895 Å), and is 8.5 Å thick, with its lowest 56% of atoms held and Al outermost. In rev-vdW-DF2 it had the lowest surface energy of 27 endings of 9 low-index faces that aren't polar, each in its smallest cell, at chemical potentials midway between those of the film's equilibria with its two neighbouring solids. In rev-vdW-DF2's tests of this slab with Cl, CO and an adatom, a finer k-mesh than the energies' moved an energy of adsorption by up to 0.01 eV (0.9%), a wider cell (where the site was the same) by 0.01 eV (0.9%), and more held layers by 0.04 eV (2.9%), where the percentages are of those energies' mean size.", "method": "Plane-wave PAW DFT in our DFT code. rev-vdW-DF2 made the structures and vibrations, from starts that learned potentials proposed, and r²SCAN+rVV10, optB88-vdW and RPBE are single points on those structures. optB88-vdW is close kin to rev-vdW-DF2, so their agreement shows little, and RPBE has no dispersion, so it binds large fragments too weakly. A star marks what is adsorbed. Each fragment is alone in its cell on a clean face, where a film that grows is crowded and rough. Energies are electronic, with no zero-point energy unless they say so. The slab is Al60Ni30, with its lowest 50 atoms held, in a cell of 1.21 nm² by 25 Å, with a dipole correction. Its k-mesh is 2×2 shifted for structures and 3×3 for energies, which are extrapolated from a Gaussian smearing of 0.2 eV. Each energy had a search for lower electronic states. rev-vdW-DF2's also tested for a magnet, and the other methods have spin only where it found one. Wavenumbers are with the slab held still, so by the reduced mass the stretch of a bond to one of its atoms is too low, by up to about half where that atom is much the lighter. Reactants and products are each at their lowest found, and apart, from runs that aren't among those timed here. Atoms count as bonded within 1.22 times the sum of their covalent radii plus 0.1 Å, and hollows of different stacking aren't told apart.", "search": "The learned potential PET-MAD began 18 scans and 40 guesses with the bonds half made, and refined the lowest, which it also tried at 24 other places. Another learned potential climbed from 32 copies of the lowest tops. DFT tried 3 of the lowest paths, and a lower one may exist. Moves between sites and conformers are taken to be faster than the step. One calculator jumped between all these structures, which is the likely cause of any warning on its trajectory's energy.", "known_errors": ["Against 15 barriers of small molecules on Ru, Rh, Ir and NiAl, derived from measurements (three are those of functionals that match molecular beams, one of them RPBE), the mean absolute error was 0.41 eV (46% of the mean size) in rev-vdW-DF2, 0.50 (55%) in r²SCAN+rVV10, 0.35 (39%) in optB88-vdW and 0.16 (18%) in RPBE. On average rev-vdW-DF2 put the 7 from the gas 0.56 eV (77%) too low, the 5 splittings on the surface 0.29 eV (31%) too low and the 3 recombinations 0.28 eV (22%) too high. In rev-vdW-DF2, 29 differences between them of over 0.2 eV (0.87 on average) were 58% off, and 86% had the right sign. So rev-vdW-DF2 missed our pass mark (0.2 eV and 25%, with differences under 50% off and 85% right in sign). RPBE met it. Trends between faces are barely tested. No measured case had a halogen, a precursor or a large ligand, or was on Mo or a silicide.", "A random 162 steps were searched again on PET-MAD alone, about three times as hard and from another seed. In rev-vdW-DF2 its top was over 0.1 eV lower (about 14% of a typical barrier) in 24, and that much higher in 11. Only 10 of the lower ones were converged saddles that lead to the products, and those were at most 0.5 eV lower.", "As a test of the program alone, VASP made r²SCAN+rVV10 single points on the same structures for 1099 steps of smaller fragments without spin. Its barriers differed from our DFT code's by a mean 0.004 eV (0.6% of their mean size), and by at most 0.03."], "outcome": "The top is a saddle that was converged on DFT's forces, with a negative curvature along its mode. DFT relaxations from its two sides gave the structures before and after it. Those could stop at 0.05 eV/Å, so either may be a shelf and no true minimum.", "top_above_the_reactants_eV": {"rev-vdW-DF2": 1.54, "r²SCAN+rVV10": 1.7, "optB88-vdW": 1.47, "RPBE": 1.5, "range": "0.23 eV, 15% of their mean size (0.23 eV without RPBE)"}, "reaction_energy_eV": {"rev-vdW-DF2": -0.52, "r²SCAN+rVV10": -0.57, "optB88-vdW": -0.57, "RPBE": -0.64, "range": "0.12 eV, 21% of their mean size (0.05 eV without RPBE)", "signs": "agree"}, "rates": {"about": "By transition-state theory, at kT/h over the highest in free energy of the top and the two sides, with no tunnelling, diffusion or count of equivalent paths. Where two fragments meet, a constant is per site, and is to be multiplied by both coverages. The adsorbate's atoms vibrate harmonically on a rigid slab, with imaginary modes and those under 50 cm⁻¹ raised to that, which understates the entropy of what is loosely bound.", "°C": [200, 300, 400], "forward": {"rev-vdW-DF2_zero_point_change_to_the_top_eV": -0.15, "rev-vdW-DF2_prefactor_over_the_top_at_300_°C_per_s": "3.4e+13", "log10_rate_constant_per_s": {"rev-vdW-DF2": [-1.4, 1.3, 3.2], "r²SCAN+rVV10": [-3.2, -0.1, 2.0], "optB88-vdW": [-0.7, 1.9, 3.7], "RPBE": [-1.0, 1.7, 3.5], "range": [2.5, 2.0, 1.7], "range_without_RPBE": [2.5, 2.0, 1.7]}}, "backward": {"rev-vdW-DF2_zero_point_change_to_the_top_eV": -0.02, "rev-vdW-DF2_prefactor_over_the_top_at_300_°C_per_s": "1.1e+13", "log10_rate_constant_per_s": {"rev-vdW-DF2": [-8.7, -4.9, -2.2], "r²SCAN+rVV10": [-10.9, -6.7, -3.8], "optB88-vdW": [-8.6, -4.8, -2.1], "RPBE": [-9.6, -5.6, -2.8], "range": [2.3, 1.9, 1.7], "range_without_RPBE": [2.3, 1.9, 1.7]}}}, "in_rev-vdW-DF2": {"apart": {"CH2CH2N(CH2)CH2*": "C to 1 Al (×3); N to 1 Al", "CH2*": "C to 2 Al", "CH2CH2NCH2*": "C to 1 Al (×2); N to 2 Al"}, "along_the_path": {"before": {"eV_against_the_top_on_the_structures_mesh": -1.52, "parting_N7–C11_Å": 1.52, "bonded": "C to 1 Al (×3); N to 1 Al"}, "top": {"eV_against_the_top_on_the_structures_mesh": 0.0, "parting_N7–C11_Å": 2.41, "bonded": "C to 1 Al (×2); N to 1 Al; C to 2 Al"}, "after": {"eV_against_the_top_on_the_structures_mesh": -1.49, "parting_N7–C11_Å": 3.44, "bonded": "C to 1 Al (×2); N to 1 Al; C to 2 Al"}}, "at_the_top": {"bonds_to_the_slab_Å": {"C1–Al(s)": [2.03], "N7–Al(s)": [1.88], "C8–Al(s)": [2.05], "C11–Al(s)": [1.97, 2.39]}, "own_bonds_Å": {"C1–C4": 1.54, "C4–N7": 1.46, "N7–C8": 1.46}, "bader_charge_e": -2.81, "bader_charges_e": {"C1": -0.63, "C4": 0.34, "N7": -1.22, "C8": -0.29, "C11": -0.96}, "work_function_eV": {"clean": 3.87, "with_it": 3.96}, "largest_move_of_a_slab_atom_Å": 0.44, "wavenumbers_cm-1": "174i 92 137 176 185 244 281 369 411 455 497 534 561 592 620 640 819 839 915 945 1007 1073 1084 1141 1165 1249 1286 1317 1380 1396 1424 2839 2862 2902 2910 2915 2956 2968 3048", "structure_Å": "C1 0.00 0.00 2.33; H2 -0.19 -1.02 2.70; H3 -0.79 0.64 2.76; C4 1.39 0.48 2.79; H5 1.61 0.21 3.83; H6 1.42 1.59 2.72; N7 2.43 -0.04 1.90; C8 2.96 -1.37 2.14; H9 2.23 -1.97 2.73; H10 3.89 -1.35 2.74; C11 4.42 1.32 1.82; H12 4.64 0.50 2.52; H13 4.11 2.22 2.35; Al(s) -0.14 -0.07 0.30; Al(s) 2.75 0.73 0.22; Al(s) 3.25 -2.12 0.26; Al(s) 5.39 1.31 0.11"}}, "run_times": ["a search for a fragment's poses with the learned potential PET-MAD (103 atoms): 1,144 s on 16 vCPUs (Intel Xeon).", "a search for a step's saddles with the learned potential PET-MAD (103 atoms): 2,127 s on 16 vCPUs (Intel Xeon).", "rev-vdW-DF2 search for a saddle and its ends in our DFT code, with the learned potential PET-MAD choosing the steps, 2 runs (103 atoms): 592 to 739 s each on 16 vCPUs (AMD EPYC, Intel Xeon).", "rev-vdW-DF2 relaxation of a slab in our DFT code (90 atoms): 31 s on 16 vCPUs (AMD EPYC).", "rev-vdW-DF2 single point on a slab in our DFT code, with a search for lower electronic states, 3 runs (90 to 103 atoms): 43 to 650 s each on 16 vCPUs (AMD EPYC, Intel Xeon).", "r²SCAN+rVV10 single point on a slab in our DFT code, with a search for lower electronic states, 2 runs (90 to 103 atoms): 106 to 135 s each on 16 vCPUs (AMD EPYC).", "optB88-vdW single point on a slab in our DFT code, with a search for lower electronic states, 2 runs (90 to 103 atoms): 32 to 256 s each on 16 vCPUs (AMD EPYC, Intel Xeon).", "RPBE single point on a slab in our DFT code, with a search for lower electronic states, 2 runs (90 to 103 atoms): 42 s each on 16 vCPUs (AMD EPYC).", "searches for saddles and their ends with a learned potential, and not DFT (103 atoms): 7 s on one shared H100.", "rev-vdW-DF2 force constants of an adsorbate by finite differences in our DFT code, 3 runs (103 atoms): 272 to 465 s each on 16 vCPUs (AMD EPYC)."]}